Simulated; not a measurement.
{"formula": "Ca3MgO4", "space_group": "Cmmm", "property": "point defect", "of": {"defect": "interstitial H"}, "method": {"name": "r²SCAN supercell at one k-point, searched from several starting structures in PBEsol, corrected for its size, and set against HSE06's band edges", "program": "VASP 6.6.1, with our DFT code for the band edges and the permittivity, and pydefect 0.10.1 for the correction", "known_error": "Hydrogen's levels were 0.07 eV from measured ones on average in eight semiconductors, though in wide gaps it came out deep where a shallow state is also seen; formation energies were 0.5 eV off for Schottky and Frenkel pairs, nearly all in halides, and a like calculation of neutral oxygen vacancies was 0.8 eV off."}, "notes": ["Charges from +1 to −1 were calculated, in a supercell of 72 atoms whose images lie 9.9 Å apart. There, at one mean-value k-point, away from Γ, VASP relaxed twelve defect structures with PBEsol, and then, with r²SCAN, the best at each charge that the defect held. A relaxation stops, often at its first step in the second functional, once it is predicted to gain under 4 meV more in the first or 8 meV in the second, and that gain is counted. One that runs out of steps may have up to 50 meV left. The size correction (after Kumagai and Oba) uses a static permittivity of 16.3 to 19.0 by axis.", "Only its likeliest places were calculated, so a lower one may have been missed. Only the nearest neighbours are listed, so longer bonds may be left out. HSE06 often makes so wide a gap too narrow, by a few tenths of an eV or, in the widest, by over 2 eV, so levels may lie further from one edge or both than is given, and one just inside the true gap may be missed. The edges' error also passes into the formation energies of charged states, and of those with a shallow or localised carrier.", "The remaining notes are on the crystal's structure and ground state.", "The gap in r²SCAN is typically 20 to 30% too narrow, by our tests."], "values": {"host_band_gap_eV": 5.61, "stable_charges": [1, -1], "transition_levels": [{"charges": "+1/-1", "above_valence_band_eV": 3.73, "below_conduction_band_eV": 1.89}], "formation_energy_with_fermi_level_at_valence_band_top_eV": {"+1": -1.47, "-1": 5.99}, "formation_energy_with_fermi_level_in_mid_gap_eV": 1.34, "growth_for_these_energies": {"favours_the_defect": "most", "chemical_potentials_from_elements_at_0_K_eV": {"H": -0.71}, "in_equilibrium_with": ["H₂ gas at 1000 K and 1 bar"]}}, "structure": {"cell": {"a": 6.602, "b": 9.329, "c": 3.302}, "sites": [["Ca", "2a", 0, 0, 0], ["Ca", "4f", 0.25, 0.25, 0.5], ["Mg", "2b", 0.5, 0, 0], ["O", "4h", 0.2641, 0, 0.5], ["O", "4i", 0, 0.2577, 0]], "relaxed_in": "r²SCAN", "starting_structure": "a calculated one from the Alexandria database"}, "ground_state": {"method": "r²SCAN", "program": "our DFT code", "energy_above_hull_meV_per_atom": 85, "magnetic_order": "none"}, "notes_on_the_results": {"notes": ["Aligned by the mean electrostatic potential, HSE06's valence-band top lies 0.76 eV below r²SCAN's, and its conduction-band bottom 0.38 eV above r²SCAN's, whose gap is 4.47 eV with the supercell's settings. Unless it is said below, a deep level stays put while those edges move, so its depth changes by that edge's shift.", "The level (+1/−1) takes more than one electron at once (negative U), and there the charge 0 lies 1.33 eV higher.", "At a charge of +1, it has 1 O at 0.99 Å. At a charge of −1, it has 4 Ca at 1.95 to 2.01 Å and 4 O at 2.32 Å.", "With the Fermi level at the valence-band top, the formation energy is 3.59 eV at a charge of 0. By these runs that charge is never stable.", "H₂ is taken as no richer than at 1000 K and 1 bar, and all else is at 0 K. Steam and hydrogen's other gaseous compounds are counted only as solids at 0 K, so in a crystal that hydrogen reduces easily the true formation energy is higher. With the Fermi level less than 1.47 eV above the valence-band top its energy is below zero, so it would form until it had pushed the Fermi level back."]}, "run_times": {"this_property": ["Our DFT code, r²SCAN single point (8 atoms, 96 k-points): 4 s on 4 vCPUs (AMD EPYC).", "Our DFT code, HSE06 single point with band energies (8 atoms, 54 k-points, bands at 1 k-point): 13 s on 16 vCPUs (AMD EPYC).", "Our DFT code, r²SCAN single point with band energies (8 atoms, 225 k-points, bands at 4 k-points): 6 s on 4 vCPUs (AMD EPYC).", "Our DFT code, r²SCAN DFPT Γ-point phonons, permittivity and Born charges with their ground state (8 atoms, 96 k-points, further k-points of its own for the field's response): 14 s on 16 vCPUs (AMD EPYC).", "pydefect, finite-size charge corrections, 12 runs: 2 to 3 s each on 4 vCPUs (AMD EPYC), summing to 31 s.", "Its runs, timed or not, include those on the perfect crystal, and any on an element, but not those behind its hull of competing phases."]}}